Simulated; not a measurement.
{"formula": "Sc3InN", "space_group": "Pm-3m", "property": "dilute substitutional solute", "of": {"solute": "Zn"}, "method": {"name": "r²SCAN supercell, relaxed in a fixed cell and corrected for its strain", "program": "dft", "known_error": "In pure non-magnetic metals, plain r²SCAN missed 22 measured heats of solution by 0.13 eV on average and up to 0.5, 32 changes of volume by 0.6 Å³ and up to 3.8, with transition metals' the worst, and 18 bindings with a vacancy by 0.07 eV and up to 0.2, and all three heats at saturation were 0.3 to 0.7 eV too high; no compound was checked."}, "notes": ["One atom of Zn took the place of one of In or Sc or N in a supercell of 50 atoms that repeats every 10.0 Å, and the atoms were relaxed in the fixed cell. Each of three unlike sites was calculated.", "Only the kinds of vacancy beside the solute were calculated, and the host's commonest may be another."], "structure": {"cell": {"a": 4.455}, "sites": [["Sc", "3c", 0, 0.5, 0.5], ["In", "1a", 0, 0, 0], ["N", "1b", 0.5, 0.5, 0.5]], "relaxed_in": "r²SCAN", "starting_structure": "a measured one from the Crystallography Open Database"}, "values": {"replaces": "In", "heat_of_solution_from_its_element_eV": -1.27, "chemical_potential_of_the_replaced_atom_for_that_heat_from_its_element_eV": -1.95, "heat_of_solution_at_saturation_eV": -0.13, "change_of_volume_Å3_per_solute_atom": -4.3, "strongest_binding_with_a_neighbouring_vacancy_that_is_not_rare_at_that_chemical_potential_eV": -0.14, "that_vacancy_is_of": "Sc"}, "ground_state": {"method": "r²SCAN", "program": "dft", "energy_above_hull_meV_per_atom": 0, "magnetic_order": "none"}, "notes_on_the_results": {"notes": ["Its heat of solution on In is −1.27 eV, counted from hcp Zn (space group P6_3/mmc), so dissolving it gives off heat. That is for the growth of the host that favours the solute most, with a chemical potential, counted from the element at 0 K, of −1.95 eV for In, in equilibrium with elemental Sc and solid Sc₆N₅ from Alexandria. The heat would be 1.53 eV on Sc and 2.15 eV on N, in the growth that favours each. So those differences needn't be site preferences. The Zn prefers the site of In to that of Sc by 3.66 eV where the host is grown poorest in In, the site of In to that of Sc by 1.12 eV where it is poorest in Sc, and the site of In to that of N by 2.99 eV where it is poorest in N. At saturation the heat on In is −0.13 eV, with chemical potentials, counted from the elements at 0 K, of −0.89 eV for Zn and −1.69 eV for In, in equilibrium with solid Sc₃ZnN from OQMD. That heat depends on how stable solid Sc₃ZnN really is, for which only a predicted structure was used. With little or no cost even then, it may dissolve far beyond the dilute limit, or form a compound that isn't listed.", "With the Zn on In, relaxing moves the nearest atoms: 12 Sc by 0.04 Å inwards. The Zn stays on the site, and as nearest neighbours has 12 Sc at 3.11 Å. By the cell's stress and the host's bulk modulus, each atom of Zn would shrink the crystal by 4.3 Å³, or 24% of a mean atom's volume. This state has no moments, and no run started with one on the solute.", "On Sc the Zn would change the volume by −3.8 Å³, and has 2 N at 2.26 Å. On N it would change the volume by +29.6 Å³, and has 6 Sc at 2.41 Å.", "Its binding energy with a vacancy of Sc at 3.15 Å is −0.14 eV, so they repel. There the Zn, which is on In, moves 0.10 Å away from the empty site. With other neighbours it is −0.03 eV for In at 4.45 Å. Each is counted from the solute and the vacancy in cells of their own, with every cell corrected for its strain. A lone vacancy takes 2.12 eV on Sc and 2.59 eV on In, in the growth for which the heat of solution is given. A kind that takes over 0.3 eV more than the cheapest is rare, and its binding doesn't count.", "No site between the atoms was calculated. Each cell was relaxed again after the Zn, or a lone vacancy's neighbour, had been pushed 0.3 Å off its place, so that no symmetry could hold it. That gained no more than 0.02 eV. A lower form may still have been missed. Zero-point motion and the entropy of vibrations are left out."]}, "run_times": {"this_property": ["Choice of a supercell: 3 s on 16 vCPUs (AMD EPYC).", "r²SCAN single point, 3 runs (5 atoms, 1,800 k-points): 41 to 53 s each on 4 vCPUs (AMD EPYC), summing to 2.3 min.", "r²SCAN single point, 14 runs: from 49 s (50 atoms, 3×3×3 k-mesh, spin-polarised) to 9.2 min (49 atoms, 180 k-points, spin-polarised) on 16 vCPUs (AMD EPYC), summing to 39 min.", "r²SCAN relaxation in a fixed cell, 23 runs (3×3×3 k-mesh): from 24 s (50 atoms, 3 steps) to 5.1 min (49 atoms, spin-polarised, 5 steps) on 16 vCPUs (AMD EPYC), summing to 26 min.", "Together these used 18 vCPU-hours.", "Its runs, timed or not, include those on the perfect crystal, but not any shared ones behind its elements' energies and its competing phases."]}}